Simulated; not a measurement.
{"formula": "In2AsSe", "space_group": "R-3m", "property": "orbital make-up of the electronic states", "method": {"name": "r²SCAN, with Löwdin's projections of the states", "program": "our DFT code", "known_error": "In our tests on 61 crystals, our DFT code and VASP agreed within 0.05 eV on a centre and 1 point on a share nine times in ten, but another choice of orbitals often changes a share by 10 to 60% of itself, and typically moves a centre by 0.1 eV, or by 0.3 for an early metal's d and 0.7 for a metal's p."}, "notes": ["Our DFT code projects the states on free atoms' orbitals, made orthogonal by Löwdin's method, and our own script averages over energy, so counts and shares are approximate.", "A shell's centre is the mean energy of the middle 80% of its filled states, over all its element's atoms, and its marks are the means around their 10% and 90% points. Its count includes its share of the bonds, so a formally empty shell has one too.", "Energies are from the Fermi level, and states are counted down to −17 eV. A shell may have gaps between its marks, so its centre is a mean and needn't be a level. Weight in a distant band can pull a mark far out, and the centre too.", "Densities of states are of both spins, and are converged to about 5%, except beside narrow peaks and in dips. Those at the Fermi level are averaged over about 0.1 eV, so beside a steep edge they take in its tail.", "The rest of the states lies in shells that aren't named, such as most elements' outer s, or in no orbital, as between the atoms.", "These states are calculated without spin–orbit coupling, which would split In 5p and Se 4p."], "structure": {"cell": {"a": 4.069, "c": 19.889}, "sites": [["In", "6c", 0, 0, 0.2556], ["As", "3a", 0, 0, 0], ["Se", "3b", 0, 0, 0.5]], "relaxed_in": "r²SCAN", "starting_structure": "a calculated one from the Alexandria database"}, "values": {"filled_shells": {"In 5s": {"electrons_per_atom": 1.2, "centre_eV": -5.17, "lower_mark_eV": -9.4, "upper_mark_eV": -1.1}, "In 5p": {"electrons_per_atom": 1.5, "centre_eV": null, "lower_mark_eV": null, "upper_mark_eV": -1.4}, "As 4s": {"electrons_per_atom": 1.6, "centre_eV": -10.8, "lower_mark_eV": -12.7, "upper_mark_eV": -5.3}, "As 4p": {"electrons_per_atom": 3.7, "centre_eV": -3.13, "lower_mark_eV": -6.4, "upper_mark_eV": -1.1}, "Se 4p": {"electrons_per_atom": 4.5, "centre_eV": -3.59, "lower_mark_eV": -6.2, "upper_mark_eV": -1.7}}, "states_at_the_fermi_level_per_eV_per_atom": 0.19, "mean_states_per_eV_per_atom_in_ranges_from_the_fermi_level": {"−1.5 to 0 eV": 0.32, "−0.3 to 0 eV": 0.18, "0 to 0.3 eV": 0.22, "0 to 1.5 eV": 0.35}, "shares_at_the_fermi_level_percent": {"In 5s": 39, "In 5p": 25, "As 4p": 18, "Se 4p": 13, "As 4s": 2, "the rest": 4}, "states_at_the_fermi_level_per_eV_per_atom_of_its_element": {"In 5s": 0.15, "In 5p": 0.094, "As 4s": 0.012, "As 4p": 0.14, "Se 4p": 0.099}}, "ground_state": {"method": "r²SCAN", "program": "our DFT code", "energy_above_hull_meV_per_atom": 117, "magnetic_order": "none"}, "notes_on_the_results": {"notes": ["Part of In 5p lies far down, among the s bands, which pull its lower mark down to −13.1 eV, and can pull its centre too, which comes out at −5.55 eV, so neither is given as a value.", "Within 1.5 eV of the Fermi level the density of states, per eV and atom and averaged over about 0.1 eV, is highest (0.60) at −1.25 eV. Within 1.5 eV of the Fermi level it is lowest (0.17) at −0.55 eV."]}, "run_times": {"this_property": ["Our DFT code, r²SCAN single point with density of states (4 atoms, 10×10×10 k-mesh, 19×19×19 k-mesh for the density of states): 12 s on 16 vCPUs (AMD EPYC)."]}}